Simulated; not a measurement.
{"formula": "LiZn(CO3)(OH)", "space_group": "Pmn2_1", "property": "Pockels effect", "method": {"name": "r²SCAN perturbation theory for χ⁽²⁾, the Raman tensors, the Born charges and the vibrations at Γ, in a clamped cell at 0 K and at low optical frequency", "program": "The DFT code, with our own scripts for combining those by Veithen, Gonze and Ghosez's formula", "known_error": "In our tests on ten bulk crystals with gaps over 1.5 eV in r²SCAN, a main entry was typically 16% from the measured one and 0.6 to 1.3 times it, but three or four times off against films of AlN and GaN, and other entries were rougher."}, "notes": ["r is in Voigt's notation, with x, y and z along a, b and c. Symmetry gives the entries that aren't listed, and all change sign in the inverted crystal.", "Each largest value is over all polarisations of the light and directions of the field. The field's sense, which isn't given, is the one that makes r positive, and its parts' signs follow that.", "A field E changes the refractive index n by −n³rE/2.", "The groups that contain hydrogen are held in one orientation here. In a real crystal such groups often turn or are disordered, which can average their share of the effect away.", "r²SCAN can make the gap of an oxide of Zn far too narrow and the electrons' response too large, as in our tests it made ZnO's d₃₃ three times what Zu et al. (arXiv:2304.14532) measured.", "The remaining notes are on the crystal's structure and ground state.", "The gap in r²SCAN is typically 20 to 30% too narrow, by our tests."], "structure": {"cell": {"a": 3.305, "b": 5.292, "c": 9.531}, "sites": [["Li", "2a", 0, 0.1668, 0], ["Zn", "2a", 0, 0.4295, 0.338], ["H", "2a", 0, 0.6283, 0.029], ["C", "2a", 0, 0.9413, 0.2715], ["O", "2a", 0, 0.1485, 0.1996], ["O", "2a", 0, 0.5258, 0.9436], ["O", "2a", 0, 0.728, 0.2079], ["O", "2a", 0, 0.9549, 0.4061]], "relaxed_in": "r²SCAN", "starting_structure": "a calculated one from the Open Quantum Materials Database"}, "values": {"largest_r_pm_per_V": 3.33, "largest_n3r_pm_per_V": 13.0, "largest_n3r_over_the_permittivity_along_the_field_pm_per_V": 2.8, "of_the_largest_r": {"light_polarised": "along c", "field": "along c", "electrons_part_pm_per_V": 1.38, "ions_part_pm_per_V": 1.95, "clamped_permittivity_along_the_field": 4.65, "vibrations_that_give_most": [{"frequency_cm-1": 216, "part_pm_per_V": 0.91, "kinetic_energy": "43% on O, 42% on Zn and 12% on C"}, {"frequency_cm-1": 55, "part_pm_per_V": 0.5, "kinetic_energy": "63% on Zn and 29% on O"}, {"frequency_cm-1": 3463, "part_pm_per_V": 0.36, "kinetic_energy": "94% on H"}]}, "r_pm_per_V": {"r33": -3.33, "r51": -1.98, "r42": 1.39, "r13": -0.28, "r23": -0.09}, "electrons_parts_pm_per_V": {"r33": -1.38, "r51": 0.04, "r42": 0.67, "r13": 0.05, "r23": 0.61}, "ions_parts_pm_per_V": {"r33": -1.95, "r51": -2.02, "r42": 0.71, "r13": -0.32, "r23": -0.7}, "refractive_indices_for_light_polarised": {"along a": 1.506, "along b": 1.66, "along c": 1.577}}, "ground_state": {"method": "r²SCAN", "program": "dft", "energy_above_hull_meV_per_atom": 0, "magnetic_order": "none"}, "notes_on_the_results": {"notes": ["The electrons' response keeps r²SCAN's own gap, which is about 4.5 eV on its k-mesh, though a mesh can miss the band edges. The cell is clamped, as above its acoustic resonances, so the part that a piezoelectric strain adds is left out.", "The product n³r is largest for about the same light and field as r.", "The ratio of n³r to the clamped permittivity along the field is largest for about the same light and field as r."]}, "run_times": {"this_property": ["r²SCAN DFPT Raman tensors and χ⁽²⁾ with their ground state (16 atoms, 30 k-points, 105-point k-mesh for the density and further k-points of its own for the field's response): 53 s on 16 vCPUs (AMD EPYC).", "r²SCAN DFPT Γ-point phonons, permittivity and Born charges with their ground state (16 atoms, 60 k-points, further k-points of its own for the field's response): 35 s on 16 vCPUs (AMD EPYC).", "Together these used 23 vCPU-minutes."]}}